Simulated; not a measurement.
{"formula": "Ba2TeSe2", "space_group": "I4/mmm", "property": "point defect", "of": {"defect": "I on Se's site"}, "method": {"name": "HSE06 supercell at one k-point, with the atoms held where r²SCAN+rVV10 left them after a search in PBEsol, and corrected for its size", "program": "VASP 6.6.1, with our DFT code for the band gap and the permittivities, and pydefect 0.10.1 for the correction"}, "notes": ["Charges from +1 to −1 were calculated, in a supercell of 50 atoms whose images lie 11.0 Å apart. There, at one mean-value k-point, away from Γ, VASP relaxed eleven defect structures with PBEsol, and then, with r²SCAN+rVV10, the best at each charge that the defect held. A relaxation stops, often at its first step in the second functional, once it is predicted to gain under 4 meV more in the first or 8 meV in the second, and that gain is counted. One that runs out of steps may have up to 50 meV left. The size correction (after Kumagai and Oba) uses a static permittivity of 12 to 27 by axis.", "Only the nearest neighbours are listed, so longer bonds may be left out.", "The remaining notes are on the crystal's structure and ground state.", "The gap in r²SCAN+rVV10 is typically 20 to 30% too narrow, by our tests."], "caution": "Some of these results are doubtful; see the notes after them.", "structure": {"cell": {"a": 4.527, "c": 16.624}, "sites": [["Ba", "4e", 0, 0, 0.3676], ["Te", "2a", 0, 0, 0], ["Se", "4e", 0, 0, 0.1709]], "relaxed_in": "r²SCAN+rVV10", "starting_structure": "a calculated one from the Alexandria database"}, "values": {"host_band_gap_eV": 1.97, "stable_charges": null, "transition_levels": [{"charges": "+1/-1", "above_valence_band_eV": null, "below_conduction_band_eV": null}]}, "ground_state": {"method": "r²SCAN+rVV10", "program": "our DFT code", "energy_above_hull_meV_per_atom": 30, "magnetic_order": "none"}, "notes_on_the_results": {"notes": ["VASP then ran HSE06 on four of the defect's structures and on the perfect cell, with the atoms held. Those are the states that were stable in r²SCAN or might become so, and the hybrid hasn't tested any other charge. The valence-band top is the perfect cell's highest level, moved by r²SCAN's step from its k-point to the true top, and the gap of 2.0 eV is HSE06's by our DFT code. These values leave out spin–orbit coupling, which narrows the ground state's gap by 0.09 eV.", "As the Fermi level rises through the gap, the defect's charge seems to go from +1 to −1. (+1/−1) isn't settled: at a charge of 0, the study in r²SCAN, with self-interaction taken out, traps its electron, and the hybrid binds it less than that study does, and by under 0.6 eV if at all, on a structure from that study. Whatever that state's energy, the charges +1 and −1 cross 1.42 eV above the valence-band top and 0.55 eV below the conduction-band bottom, so the donor level is at least that deep. The charge of −1 may not be stable at all, since the state at a charge of 0 may lie lower.", "Counting from the valence-band top, the study from r²SCAN+rVV10's energies, in the same gap, has (+1/0) at 1.07 eV; (0/−1) unsettled at 1.67 eV. That study's energy at a charge of 0 isn't plain r²SCAN's, whose self-interaction tends to spread a carrier. The trapped electron's energy is taken from its orbital, as calculated in the same structure without that carrier.", "At a charge of +1, it has 1 Te at 3.24 Å and 5 Ba at 3.41 to 3.47 Å, where Se had 1 Te at 2.84 Å and 5 Ba at 3.27 Å. At a charge of −1, it has 5 Ba at 3.13 to 3.47 Å, 1 Te at 3.45 Å and 4 Se at 3.74 to 3.78 Å, where Se had 1 Te at 2.84 Å and 5 Ba at 3.27 Å, and lies 0.7 Å off the site.", "With self-interaction taken out, the study in r²SCAN traps an electron 0.89 eV from the conduction-band bottom, at a charge of 0. Methods can differ by half an eV or more on such a carrier, even on one structure.", "These further numbers aren't settled. A state at a charge of 0 isn't counted, since a carrier is bound less than in r²SCAN with its self-interaction taken out. If it is counted, then by HSE06's own states, at +1, 0 and −1, the metastable (+1/0) lies 0.51 eV below the conduction-band bottom."], "on_the_method": {"known_error": "Twenty donors' levels were 0.13 eV from measured ones on average, but the eight deeper than 0.1 eV were 0.3 off and the worst 1.2."}}, "run_times": {"this_property": ["Our DFT code, r²SCAN single point, 2 runs (5 atoms): 6 s (75 k-points) and 6 s (243 k-points) on 4 vCPUs (AMD EPYC).", "Our DFT code, r²SCAN single point with band energies, 3 runs (5 atoms, 75 k-points): from 7 s (bands at 16 k-points) to 11 s (bands at 56 k-points) on 4 vCPUs (AMD EPYC), summing to 25 s.", "Our DFT code, HSE06 single point with band energies (5 atoms, 75 k-points, bands at 5 k-points): 60 s on 16 vCPUs (Intel Xeon).", "Our DFT code, r²SCAN single point with band energies (5 atoms, 147 k-points, bands at 4 k-points): 6 s on 4 vCPUs (Intel Xeon).", "Our DFT code, r²SCAN DFPT Γ-point phonons, permittivity and Born charges with their ground state (5 atoms, 100 k-points, 600-point k-mesh for the density and further k-points of its own for the field's response): 98 s on 4 vCPUs (Intel Xeon).", "pydefect, finite-size charge corrections, 27 runs: 2 to 5 s each on 4 vCPUs (AMD EPYC), summing to 91 s.", "Its runs, timed or not, include those on the perfect crystal, and the semilocal search for the defect's structures."]}}